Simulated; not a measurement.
{"formula": "Ag3Cr(PO4)2", "space_group": "C2/m", "property": "magnetic ground state among collinear orders", "method": {"name": "r²SCAN+U (U = 1 eV on Cr)", "program": "dft", "known_error": "On oxides and halides with a U in our tests, it told rightly whether a magnet has a net moment or is an antiferromagnet in 158 of 184, missed measured ordered moments by 0.3 μB on average, and gave an order to 10 of 11 that really have none. Its competing phases and elements may have used one too. Put on one zero, their energies agreed within 0.13 meV per atom in nine of ten, but about one magnetic run in fifty ended in another state."}, "notes": ["The moments are spins alone, and a site's is that within a sphere whose radius is about 0.4 of its atom's shortest bond.", "In our tests on oxides, the gap in r²SCAN with a U missed measured ones by 0.5 eV on average, and was about as often too wide as too narrow."], "caution": "Some of these results are doubtful; see the notes after them.", "values": {"magnetic_order": "antiferromagnetic", "kind_of_order_is_decided_in_this_method": true, "net_moment_μB_per_formula_unit": 0.0, "site_moments_μB": {"Cr": [2.44, -2.44]}, "list_of_orders": [{"order": "the ground state's order (spins opposed in half of the Cr–Cr pairs at 5.01 Å and all at 7.38 Å)", "energy_meV_per_magnetic_atom": -2.6}, {"order": "spins opposed in half of the Cr–Cr pairs at 5.01 Å and none at 7.38 Å", "energy_meV_per_magnetic_atom": -2.6}, {"order": "parallel spins", "energy_meV_per_magnetic_atom": 0}, {"order": "spins opposed in none of the Cr–Cr pairs at 5.01 Å and all at 7.38 Å", "energy_meV_per_magnetic_atom": 0.0}, {"order": "spins opposed in all of the Cr–Cr pairs at 5.01 Å and all at 7.38 Å", "energy_meV_per_magnetic_atom": 0.1}]}, "structure": {"cell": {"a": 8.503, "b": 5.314, "c": 7.382, "beta": 95.52}, "sites": [["Ag", "2a", 0, 0, 0], ["Ag", "4i", 0.3463, 0, 0.8354], ["Cr", "2c", 0, 0, 0.5], ["P", "4i", 0.3355, 0, 0.3034], ["O", "4i", 0.2239, 0, 0.4514], ["O", "4i", 0.2454, 0, 0.1117], ["O", "8j", 0.0549, 0.265, 0.6864]], "relaxed_in": "r²SCAN+U (U = 1 eV on Cr)", "starting_structure": "a guess, made by putting other elements into another crystal's structure, and relaxing or resizing it with learned potentials"}, "ground_state": {"method": "r²SCAN+U", "program": "dft", "energy_above_hull_meV_per_atom": 3}, "notes_on_the_results": {"notes": ["By their coarse meshes of k-points, the list's energies can be several meV off.", "Spins are opposed in half of the Cr–Cr pairs at 5.01 Å and in all at 5.31 Å. The spins form alternating (1 1 −1) layers, 3.9 Å apart.", "This is the lowest state found from seven collinear starts. The list's distances and energies, per Cr, are from rougher runs with fewer k-points, on the structure relaxed from parallel spins. With the full k-points, and relaxed only where that promised a gain, this state lies 2.6 meV per Cr below parallel spins. Relaxing this order promised next to no gain, so its structure is the one to which the parallel start relaxed. The list leaves out further states, from +0.1 up."]}}